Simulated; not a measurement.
{"material": "amorphous Si₀.₉Al₀.₁O₁.₉₅ on InAlAs₂", "family": "amorphous insulators on silicon, germanium and other cubic channels", "design": {"channel": "InAlAs2", "host": "Si", "guest": "Al", "share": 0.1, "nitrogen": 0}, "what": "one cell of amorphous Si₀.₉Al₀.₁O₁.₉₅", "formula": "Al4O78Si36", "method": "Quenched from the melt with the learned potential PET-MAD, which also gave the vibrations, and relaxed with its cell in r²SCAN (our DFT code). The gap with vibrations is from one snapshot, so its difference from the gap at rest is noisy. A gap is at Γ. It passes over one filled level for every 20 anions, and up to as many empty ones that are spread over fewer than ten atoms. The optical permittivity is from r²SCAN in VASP.", "check_against_measurements": {"summary": "This method failed its check, against internal photoemission from one group on 12 channels and photoemission from seven groups on silicon. Between channels, a change in the insulator's conduction edge over the channel's valence edge was 0.68 eV off (root mean square), where 0.5 was allowed and predicting no change gives 0.70. A change of insulator was 0.69 eV off for electrons, against 0.64, and 0.87 for holes, against 0.92. Without silica, both were about twice as far off as predicting no change. Against internal photoemission, the conduction edges of insulators other than silica lay 0.5 eV too low on silicon, on average, and 0.5 eV too high on germanium. Barriers for holes were 0.7 eV too high on average, and Al₂O₃'s and HfO₂'s on silicon 0.9 to 2.3 eV too high. Nine of the alloy channels weren't compared, SiGe among them. The channel's gap, which the barrier for electrons subtracts, is unchecked, as are the density, the permittivity and the bonds.", "properties": {}}, "caveats": ["By our own rule, a cell is partly crystallised if its cations' strongest Bragg peak is over half a perfect crystal's. Glassy ones have 0.15 to 0.4 of it, and some lie between.", "The hybrid's gaps of these glasses can miss those of real films by about 2 eV either way. Silica's is 9.9 eV against a measured 8.9 (Afanas'ev and Stesmans, 2000)."], "quench_ps": 13.8, "partly_crystallised": false, "density_g_cm3": 2.26, "optical_permittivity_zz": 2.158, "gap_ev": {"r2scan": 5.411, "hse06": 6.537, "dielectric_dependent_pbe0": 9.549, "dielectric_dependent_pbe0_with_vibrations": 9.176}, "cations": {"Al": {"anions_around": 4.25, "median_bond_angstrom": 1.764}, "Si": {"anions_around": 4.028, "median_bond_angstrom": 1.618}}, "largest_force_left_ev_angstrom": 0.017, "structure_from_learned_potential": {"lattice_angstrom": [[11.996, 0.0, 0.0], [0.0, 11.996, 0.0], [0.0, 0.0, 11.996]], "sites_fractional": [["O", 0.8943, 0.8304, 0.9916], ["O", 0.3084, 0.0173, 0.0833], ["O", 0.4651, 0.2391, 0.8858], ["O", 0.2418, 0.6738, 0.4816], ["O", 0.9047, 0.0997, 0.3207], ["O", 0.4471, 0.407, 0.0243], ["O", 0.7464, 0.651, 0.0314], ["Si", 0.1387, 0.2584, 0.7454], ["O", 0.5644, 0.9141, 0.6361], ["O", 0.4535, 0.0109, 0.4771], ["O", 0.3358, 0.496, 0.6903], ["O", 0.4249, 0.8404, 0.7772], ["O", 0.5365, 0.4412, 0.6064], ["O", 0.3416, 0.7348, 0.0544], ["Si", 0.4777, 0.7347, 0.0529], ["O", 0.5171, 0.6584, 0.1571], ["Si", 0.439, 0.7113, 0.8138], ["Si", 0.2539, 0.7396, 0.9516], ["O", 0.0949, 0.1615, 0.4217], ["O", 0.1461, 0.6593, 0.9728], ["O", 0.232, 0.9464, 0.4465], ["Si", 0.2134, 0.4582, 0.6527], ["Si", 0.4284, 0.3552, 0.1474], ["Si", 0.8829, 0.5738, 0.7658], ["Si", 0.6194, 0.1645, 0.1485], ["O", 0.7225, 0.945, 0.9795], ["Si", 0.5904, 0.9641, 0.9906], ["O", 0.9873, 0.9804, 0.4961], ["O", 0.5618, 0.9826, 0.8591], ["Si", 0.8518, 0.9594, 0.0085], ["Si", 0.0038, 0.3516, 0.0661], ["Si", 0.0517, 0.5697, 0.9447], ["O", 0.8058, 0.5288, 0.4442], ["O", 0.9222, 0.0411, 0.9267], ["O", 0.8348, 0.6863, 0.8279], ["O", 0.2997, 0.3193, 0.1414], ["Al", 0.1753, 0.8657, 0.3321], ["O", 0.2255, 0.3751, 0.5507], ["O", 0.9414, 0.6175, 0.0162], ["O", 0.6445, 0.3739, 0.9627], ["Si", 0.9567, 0.279, 0.5829], ["O", 0.8995, 0.1795, 0.5165], ["Si", 0.786, 0.3395, 0.7699], ["O", 0.0072, 0.5643, 0.8192], ["O", 0.7291, 0.2245, 0.0918], ["Al", 0.197, 0.2584, 0.4683], ["O", 0.0237, 0.5952, 0.4588], ["O", 0.0482, 0.2036, 0.8276], ["O", 0.8909, 0.5733, 0.6338], ["Si", 0.497, 0.9483, 0.7479], ["Si", 0.1905, 0.2898, 0.2172], ["Si", 0.758, 0.3123, 0.9982], ["Al", 0.829, 0.5471, 0.0936], ["O", 0.7431, 0.7107, 0.3329], ["O", 0.9888, 0.2252, 0.0278], ["O", 0.4443, 0.4569, 0.2321], ["O", 0.7873, 0.9176, 0.3078], ["Si", 0.4664, 0.506, 0.7029], ["O", 0.4263, 0.7965, 0.4931], ["O", 0.135, 0.0625, 0.9628], ["Si", 0.9866, 0.8456, 0.4827], ["Si", 0.8085, 0.0366, 0.2528], ["O", 0.0579, 0.7739, 0.5772], ["O", 0.5671, 0.0757, 0.0616], ["O", 0.6255, 0.5355, 0.3092], ["O", 0.9655, 0.3947, 0.5148], ["Si", 0.3221, 0.0382, 0.4224], ["Si", 0.3854, 0.1679, 0.7962], ["O", 0.5123, 0.6926, 0.9269], ["O", 0.4358, 0.0646, 0.7026], ["O", 0.8307, 0.5356, 0.2319], ["O", 0.6676, 0.3064, 0.716], ["O", 0.6858, 0.0999, 0.248], ["Si", 0.5618, 0.3098, 0.631], ["O", 0.2591, 0.2023, 0.7578], ["Si", 0.5036, 0.5729, 0.2642], ["O", 0.1537, 0.3915, 0.7577], ["Si", 0.2379, 0.0485, 0.1944], ["O", 0.2233, 0.319, 0.3402], ["O", 0.4318, 0.6258, 0.3642], ["Si", 0.5139, 0.3624, 0.9187], ["O", 0.2276, 0.8708, 0.9305], ["O", 0.886, 0.3071, 0.6913], ["O", 0.081, 0.2362, 0.6231], ["O", 0.0727, 0.3556, 0.1801], ["O", 0.8078, 0.2668, 0.883], ["Si", 0.7547, 0.8261, 0.3984], ["O", 0.5292, 0.8613, 0.0536], ["O", 0.5692, 0.2218, 0.5302], ["Si", 0.2556, 0.0017, 0.9609], ["O", 0.344, 0.0615, 0.8797], ["Si", 0.119, 0.6581, 0.5358], ["O", 0.1523, 0.9515, 0.2202], ["O", 0.6325, 0.8633, 0.4435], ["O", 0.5039, 0.4492, 0.8191], ["O", 0.8604, 0.3987, 0.0544], ["O", 0.8609, 0.0116, 0.1307], ["O", 0.0653, 0.4434, 0.9885], ["O", 0.4931, 0.6383, 0.7144], ["Si", 0.9774, 0.101, 0.4356], ["Si", 0.0236, 0.1302, 0.9366], ["Si", 0.3469, 0.7207, 0.409], ["Si", 0.8438, 0.7106, 0.9607], ["O", 0.8531, 0.8124, 0.4902], ["Al", 0.449, 0.1452, 0.5683], ["O", 0.4434, 0.2557, 0.6828], ["O", 0.2939, 0.785, 0.306], ["O", 0.315, 0.1559, 0.4976], ["O", 0.8007, 0.4711, 0.8028], ["O", 0.3108, 0.6805, 0.8437], ["O", 0.5218, 0.2558, 0.1734], ["Si", 0.9226, 0.5232, 0.5108], ["Si", 0.7514, 0.5773, 0.3309], ["O", 0.1667, 0.1621, 0.1826], ["O", 0.1406, 0.5707, 0.6366], ["Si", 0.5204, 0.8894, 0.51], ["O", 0.3337, 0.0674, 0.292], ["O", 0.0465, 0.8116, 0.3683]]}, "structure_after_r2scan": {"lattice_angstrom": [[11.727, -0.039, -0.367], [-0.039, 11.812, -0.096], [-0.367, -0.096, 12.57]], "sites_fractional": [["O", 0.8982, 0.8265, 0.9821], ["O", 0.3188, 0.0335, 0.0866], ["O", 0.4697, 0.2418, 0.8811], ["O", 0.2547, 0.6514, 0.4738], ["O", 0.9111, 0.0935, 0.3124], ["O", 0.4406, 0.4032, 0.0176], ["O", 0.7421, 0.6553, 0.025], ["Si", 0.1221, 0.2525, 0.7481], ["O", 0.5543, 0.9048, 0.645], ["O", 0.4532, 0.0093, 0.4874], ["O", 0.3274, 0.4695, 0.7124], ["O", 0.4057, 0.8393, 0.7765], ["O", 0.5276, 0.442, 0.6258], ["O", 0.3463, 0.7381, 0.0572], ["Si", 0.4841, 0.7368, 0.0512], ["O", 0.5279, 0.6611, 0.1525], ["Si", 0.4228, 0.7121, 0.8204], ["Si", 0.2507, 0.7468, 0.9599], ["O", 0.0916, 0.1807, 0.4209], ["O", 0.1412, 0.67, 0.9852], ["O", 0.2322, 0.9483, 0.428], ["Si", 0.2026, 0.452, 0.6555], ["Si", 0.4316, 0.3541, 0.1361], ["Si", 0.8858, 0.5766, 0.7599], ["Si", 0.628, 0.166, 0.1342], ["O", 0.725, 0.9463, 0.9766], ["Si", 0.5913, 0.9654, 0.9834], ["O", 0.0018, 0.9869, 0.4863], ["O", 0.5589, 0.9744, 0.8562], ["Si", 0.8572, 0.9546, 0.0117], ["Si", 0.0117, 0.3614, 0.0676], ["Si", 0.0517, 0.5742, 0.946], ["O", 0.8101, 0.5272, 0.4368], ["O", 0.9232, 0.0439, 0.9408], ["O", 0.824, 0.6794, 0.8253], ["O", 0.3034, 0.3069, 0.1384], ["Al", 0.175, 0.862, 0.318], ["O", 0.2092, 0.3735, 0.5519], ["O", 0.9368, 0.6136, 0.0087], ["O", 0.6487, 0.3806, 0.9726], ["Si", 0.9376, 0.2649, 0.589], ["O", 0.889, 0.1791, 0.4978], ["Si", 0.7851, 0.328, 0.7724], ["O", 0.0126, 0.5755, 0.8216], ["O", 0.742, 0.2215, 0.0842], ["Al", 0.2063, 0.2684, 0.4556], ["O", 0.0264, 0.5831, 0.4667], ["O", 0.0373, 0.2091, 0.8354], ["O", 0.891, 0.5895, 0.6333], ["Si", 0.4865, 0.9418, 0.7485], ["Si", 0.2001, 0.291, 0.2179], ["Si", 0.7658, 0.3158, 0.0002], ["Al", 0.8297, 0.5592, 0.0976], ["O", 0.7195, 0.7107, 0.3503], ["O", 0.9943, 0.2332, 0.0305], ["O", 0.4397, 0.4619, 0.2143], ["O", 0.7771, 0.9144, 0.3091], ["Si", 0.458, 0.5033, 0.7187], ["O", 0.4334, 0.789, 0.4856], ["O", 0.1423, 0.0776, 0.9668], ["Si", 0.9997, 0.8503, 0.4685], ["Si", 0.8115, 0.0251, 0.2464], ["O", 0.0827, 0.7785, 0.5541], ["O", 0.5677, 0.083, 0.0443], ["O", 0.634, 0.5229, 0.2909], ["O", 0.9483, 0.3937, 0.5487], ["Si", 0.3272, 0.0402, 0.4165], ["Si", 0.38, 0.168, 0.7986], ["O", 0.5067, 0.6966, 0.9278], ["O", 0.4229, 0.0597, 0.7066], ["O", 0.8383, 0.5662, 0.2314], ["O", 0.652, 0.3037, 0.742], ["O", 0.6912, 0.0955, 0.2296], ["Si", 0.552, 0.3085, 0.648], ["O", 0.2485, 0.2036, 0.7665], ["Si", 0.5102, 0.5735, 0.2521], ["O", 0.1285, 0.3896, 0.745], ["Si", 0.2476, 0.0484, 0.1931], ["O", 0.241, 0.3252, 0.336], ["O", 0.4463, 0.6244, 0.3521], ["Si", 0.5159, 0.3663, 0.9215], ["O", 0.2296, 0.8801, 0.94], ["O", 0.8538, 0.2646, 0.6855], ["O", 0.0592, 0.214, 0.6351], ["O", 0.085, 0.3661, 0.1787], ["O", 0.8142, 0.2745, 0.8897], ["Si", 0.7527, 0.831, 0.404], ["O", 0.5358, 0.8656, 0.0514], ["O", 0.5644, 0.2198, 0.5518], ["Si", 0.2626, 0.0129, 0.967], ["O", 0.3472, 0.0648, 0.8843], ["Si", 0.1329, 0.6522, 0.5299], ["O", 0.1672, 0.9416, 0.2047], ["O", 0.6425, 0.8782, 0.4634], ["O", 0.5097, 0.4603, 0.8321], ["O", 0.8668, 0.4069, 0.0623], ["O", 0.8668, 0.988, 0.1358], ["O", 0.0711, 0.4468, 0.9877], ["O", 0.4704, 0.6394, 0.7229], ["Si", 0.9787, 0.1072, 0.4283], ["Si", 0.0237, 0.138, 0.9415], ["Si", 0.3529, 0.7076, 0.4024], ["Si", 0.838, 0.7067, 0.9524], ["O", 0.8655, 0.8152, 0.4827], ["Al", 0.442, 0.1406, 0.5795], ["O", 0.4307, 0.2522, 0.6876], ["O", 0.2873, 0.7692, 0.3064], ["O", 0.3166, 0.1586, 0.4903], ["O", 0.8158, 0.4616, 0.7835], ["O", 0.2955, 0.6822, 0.8548], ["O", 0.5342, 0.2612, 0.1621], ["Si", 0.9195, 0.524, 0.5207], ["Si", 0.755, 0.5814, 0.3282], ["O", 0.167, 0.1594, 0.1952], ["O", 0.153, 0.5785, 0.6372], ["Si", 0.5233, 0.8873, 0.5179], ["O", 0.3461, 0.0661, 0.2934], ["O", 0.0419, 0.8167, 0.3533]]}, "run_times": ["r²SCAN and HSE06 on the channel's crystal in our DFT code (8 atoms): 322 s on 16 vCPUs (Intel Xeon).", "melt, quench and vibrations of the glass with PET-MAD, 6 runs (118 atoms): 2,426 to 2,746 s each on 4 vCPUs (AMD EPYC).", "r²SCAN relaxation of the glass in our DFT code, 6 runs (118 atoms): 82 to 181 s each on 16 vCPUs (AMD EPYC, Intel Xeon).", "levels of the glass in our DFT code, once with HSE06 and twice with dielectric-dependent PBE0, 6 runs (118 atoms): 219 to 574 s each on 16 vCPUs (AMD EPYC, Intel Xeon).", "melt and quench of the insulator on the channel with PET-MAD, 10 runs (262 atoms): 697 to 2,441 s each on 16 vCPUs (AMD EPYC, Intel Xeon).", "r²SCAN relaxation of the stack in our DFT code, 10 runs (262 atoms): 252 to 431 s each on 16 vCPUs (AMD EPYC, Intel Xeon)."]}